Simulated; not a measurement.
{"formula": "Sc3CBi", "space_group": "Cmcm", "property": "relaxed structure and formation energy", "method": {"name": "r²SCAN", "program": "our DFT code", "known_error": "On compounds other than oxides and halides in our tests, it missed measured formation enthalpies by 0.06 eV per atom and volumes by 1.6% on average. Its competing phases and elements may have used any of our builds. Put on one zero, their energies agreed within 0.13 meV per atom in nine of ten, but about one magnetic run in fifty ended in another state."}, "notes": ["A learned potential took the relaxation's first steps, and DFT finished it. No distortion of lower symmetry was looked for, except any that an order of spins or orbitals brings, so the crystal may be unstable against one.", "The values with spin–orbit coupling rest on a further run, with no atom moved. All the others leave it out. In our tests on six compounds, our DFT code and VASP differed by 0.01 eV per atom on average in the coupling's effect on the formation energy.", "The hull is built from a list of measured and predicted phases of these elements, in the same method. Most of those were relaxed by a learned potential and then loosely by DFT, which in a few left the potential's cell as it was.", "In our tests the cohesive energies of 22 transition metals missed by 0.4 eV per atom on average, and a compound carries its elements' errors in proportion.", "Without spin–orbit coupling, which lowers free atoms of Tl, Pb, Bi and Po, the cohesive energy is too high.", "The states at the Fermi level are averaged over about 0.1 eV.", "A label such as Sc1 counts that element's sites, in the structure's order.", "The formation energy is relative to hcp Sc (ferromagnetic in r²SCAN, unlike the real metal; the moments lower that metal by about 40 meV per Sc atom), graphite and rhombohedral Bi."], "caution": "Some of these results are doubtful; see the notes after them.", "structure": {"cell": {"a": 3.526, "b": 12.318, "c": 9.103}, "sites": [["Sc", "4c", 0, 0.0323, 0.25], ["Sc", "8f", 0, 0.384, 0.039], ["C", "4a", 0, 0, 0], ["Bi", "4c", 0, 0.7476, 0.25]], "relaxed_in": "r²SCAN", "before_relaxation": {"source": "a calculated one from the Alexandria database", "space_group": "Cmcm", "cell": {"a": 3.539, "b": 12.326, "c": 9.152}, "sites": [["Sc", "4c", 0, 0.0316, 0.25], ["Sc", "8f", 0, 0.3834, 0.0376], ["C", "4a", 0, 0, 0], ["Bi", "4c", 0, 0.7481, 0.25]]}}, "values": {"formation_energy_eV_per_atom": -0.746, "energy_above_hull_meV_per_atom": 19, "cohesive_energy_eV_per_atom": 5.14, "band_gap_eV": 0.0, "states_at_fermi_level_per_eV_per_atom": 0.61, "unenhanced_sommerfeld_coefficient_mJ_per_K2_per_mol_of_atoms": 1.45, "density_g_per_cm3": 5.98, "volume_Å3_per_atom": 19.77, "magnetic_order": "none", "formation_energy_with_spin_orbit_eV_per_atom": -0.73, "band_gap_with_spin_orbit_eV": 0.0, "states_at_fermi_level_with_spin_orbit_per_eV_per_atom": 0.63, "dimensions_of_bonding": 3, "is_polar": false, "nearest_neighbours_Å": {"Sc–C": 2.3, "Sc–Bi": 3.09}, "neighbours": {"Sc1": "2 C at 2.31 Å (160° apart), 10 Sc (4 at 3.18, 4 at 3.33 and 2 at 3.53 Å) and 3 Bi (2 at 3.19 and 1 at 3.51 Å)", "Sc2": "2 C at 2.30 Å (100° apart), 7 Sc at 2.95 to 3.53 Å and 3 Bi (1 at 3.09 and 2 at 3.10 Å)", "C": "6 Sc (4 at 2.30 and 2 at 2.31 Å) [CSc₆ octahedron, angles 80 to 100°]", "Bi": "9 Sc at 3.09 to 3.51 Å and 2 Bi at 3.53 Å"}, "lowest_mixture_of_other_formulas": [{"formula": "Sc10C3Bi4", "space_group": "I4/mmm", "share_of_atoms": 0.85, "formation_energy_eV_per_atom": -0.791, "structure_is_from": "Alexandria"}, {"formula": "Sc2C", "space_group": "R-3m", "share_of_atoms": 0.15, "formation_energy_eV_per_atom": -0.579, "structure_is_by_analogy": true}], "energy_above_that_mixture_meV_per_atom": 13}, "notes_on_the_results": {"notes": ["The crystal lies 19 meV per atom above another structure of this formula, one from OQMD in space group Pm-3m. That structure has a formation energy of −0.765 eV per atom and 18.9 Å³ per atom, and is listed with 5 atoms in its primitive cell. On its own mesh of k-points, that structure's gap is zero in r²SCAN.", "No lower state came from starting with parallel or opposed spins."]}, "run_times": {"relaxation_and_ground_state": ["The learned potential PET-MAD, first guess at the structure, which DFT may not use (10 atoms): 13 s on 4 vCPUs (Intel Xeon).", "Our DFT code, r²SCAN single point, 10 runs (10 atoms): from 21 s (160 k-points, light settings) to 58 s (160 k-points, spin-polarised, light settings) on 4 vCPUs (Intel Xeon), summing to 6.8 min.", "Our DFT code, r²SCAN single point, 3 runs (spin-polarised, light settings): from 14 s (20 atoms, 80 k-points) to 32 s (10 atoms, 160 k-points) on 16 vCPUs (Intel Xeon), summing to 69 s.", "Our DFT code, r²SCAN relaxation, 2 runs (10 atoms): 22 s (432 k-points, 5 steps) and 23 s (180 k-points, 6 steps) on 16 vCPUs (Intel Xeon).", "Our DFT code, r²SCAN single point with band energies (10 atoms, 288 k-points, bands at 209 k-points): 22 s on 16 vCPUs (Intel Xeon).", "Our DFT code, r²SCAN single point with density of states (10 atoms, 108 k-points, 864-point k-mesh for the density of states): 10 s on 16 vCPUs (Intel Xeon).", "Our DFT code, r²SCAN+SOC single point with density of states (10 atoms, 108 k-points, 864-point k-mesh for the density of states): 43 s on 16 vCPUs (Intel Xeon).", "Together these used 78 vCPU-minutes."]}}